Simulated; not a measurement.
{"series": "Ru adatoms on Ge(100), with different endings", "what_changes": "the surface's ending", "about": "These values are gathered from the members' own records, and the series may have further members that aren't given here. A pair of members is compared in the methods that have both. The methods disagree on it if two put it in opposite orders, each by more than any stated margin, and it's otherwise too close to tell if one is within that margin. Signs are counted likewise. A percentage is null where the mean size is within the margin. Agreement between methods doesn't show that they're right.", "quantities": [{"quantity": "adsorption energy, in eV", "methods_and_checks": ["Plane-wave PAW in the DFT code. Sites and paths were searched on a learned potential that was corrected to each member's first method, and were converged in every semilocal one, while any hybrid's values are single points. An adsorption energy is from the clean slab and the free atom, and is negative where the atom binds. Against 26 measured adsorption energies of metal atoms, nearly all on metals, r²SCAN+rVV10's median error is 26% (0.53 eV; always guessing the measured median gives 15%), and it binds too strongly in 21. That misses our mark of 10%."], "members": [{"member": "Ge(100)-(2×1), with one H on each dimer atom", "note": "Its own record lists a doubt, and the adatom is only metastable on the surface. A rearranged structure has an adsorption energy of -4.30 eV in r²SCAN+rVV10. The search's lowest site opens no bond of the surface's caps. A separate start, with the atom inside one of the surface's bonds to H, ended with 2 such bonds open, 1.28 eV higher in r²SCAN+rVV10. That is only a local minimum, and the search itself converged a lower one with such a bond open, 0.10 eV under its lowest site.", "r²SCAN+rVV10": -4.193, "rev-vdW-DF2": -4.928, "PBEsol": -5.454, "HSE06+D3(BJ)": -3.629}, {"member": "bare Ge(100), with buckled dimers (p(2×2))", "note": "Its own record lists a doubt, and the adatom is only metastable on the surface. A rearranged structure has an adsorption energy of -6.34 eV in r²SCAN+rVV10.", "r²SCAN+rVV10": -5.183, "rev-vdW-DF2": -5.866, "PBEsol": -6.513, "HSE06+D3(BJ)": -4.357}], "agreement": {"margin": 0.02, "all methods": {"on_each_member's_sign": {"agree": 2, "disagree": 0}, "on_each_pair's_order": {"agree": 1, "disagree": 0}}, "rev-vdW-DF2 against r²SCAN+rVV10": {"on_each_member's_sign": {"agree": 2, "disagree": 0}, "on_each_pair's_order": {"agree": 1, "disagree": 0}, "mean_difference": -0.709, "mean_absolute_difference_as_percent_of_the_mean_size": 15.1, "mean_absolute_difference_in_changes_between_members_as_percent_of_their_mean_size": 5.3}, "PBEsol against r²SCAN+rVV10": {"on_each_member's_sign": {"agree": 2, "disagree": 0}, "on_each_pair's_order": {"agree": 1, "disagree": 0}, "mean_difference": -1.3, "mean_absolute_difference_as_percent_of_the_mean_size": 27.6, "mean_absolute_difference_in_changes_between_members_as_percent_of_their_mean_size": 7.0}, "HSE06+D3(BJ) against r²SCAN+rVV10": {"on_each_member's_sign": {"agree": 2, "disagree": 0}, "on_each_pair's_order": {"agree": 1, "disagree": 0}, "mean_difference": 0.695, "mean_absolute_difference_as_percent_of_the_mean_size": 14.8, "mean_absolute_difference_in_changes_between_members_as_percent_of_their_mean_size": 26.5}}}]}